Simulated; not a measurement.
{"material": "amorphous Sb₁₄Ge₁₃Te₇₃", "family": "selector and phase-change alloys", "design": {"base": "Te", "second": "Ge", "second_percent": 13, "third": "Sb", "third_percent": 14, "fourth": null, "fourth_percent": 0}, "nominal_atomic_percent": {"Ge": 13.0, "Sb": 14.0, "Te": 73.0}, "method": "A learned potential (a NEP) cooled 6 melts of about 100 atoms (starting temperature 1200 K) at 0.7 to 2.1 K/ps, under 0.3 GPa, and another, PET-MAD, annealed them. r²SCAN+rVV10 then relaxed each glass's atoms and volume at 0 K. The melts were cooled under a load, which was chosen to bring six trial glasses near their measured densities. So fast a quench leaves more disorder than a real glass has, and the composition may really crystallise or unmix. The cells were relaxed in r²SCAN+rVV10 at one k-point, without spin, first by VASP and then more tightly by our DFT code, which moved a cell's atoms by up to 1.26 Å. The density, the neighbours, the spectrum and HSE06's levels are our DFT code's, of the cells as it left them. The moduli, the formation energy and any dielectric constant are VASP's, of the cells as VASP had left them. A cell counts as relaxed if no force is over 0.15 eV/Å. A learned potential proposes how the ions follow a strain or a field, and directions in which it slides are pinned. That can leave one cell's modulus a fifth too high. The moduli are Voigt's averages, an upper bound. Neighbours are counted within 0.4 Å of the sum of their covalent radii but not across four-membered rings, and their means are over the atoms. The mean bond length averages each kind of bond's median. The formation energy is from the elements' crystals and molecules, whose runs had their own cutoff and k-meshes, with no correction. The electrons' responses are plain r²SCAN's. The spectrum is our DFT code's, of independent electrons on a 2×2×2 mesh, with the empty bands raised by HSE06's shift. Tauc's line is fitted where α is 100,000 to 400,000 per cm. The index is at 1550 nm, from that spectrum alone. The index leaves out the defects' absorption, below the Tauc gap or under 0.25 eV in r²SCAN. A nearly gapless cell's index can be a fifth from the others'. The gap between a cell's HSE06 levels is left out where its gap at Γ in r²SCAN+rVV10 is under 0.25 eV, as such a cell may have a lower state with spin.", "check_against_measurements": {"summary": "Against measurements on chalcogenide films and glasses, this method's mean error, and its root-mean-square error in a change, were: density 3% low and 4% (32 cases, and 1 with no value); Young's modulus 14% low and 20% (32 cases); index 7% high and 11% (18 cases); dielectric constant κ 4% high and 24% (8 cases, and 2 with no value); Tauc gap 22% low and 29% (27 cases). Over amorphous materials of all sorts, they were 1% high and 2% for 50 bond lengths, and 1% high and 13% for 53 coordination numbers. Between like materials the Tauc gap did no better than predicting no change. There were too few cases to judge dielectric constant κ. No formation energy or thermal conductivity was compared. The check didn't have our DFT code's relaxation, spectra and levels, so the errors with those are untested.", "properties": {"density": {"bar": "met", "least_change_taken_as_resolved": "10%"}, "Young's modulus": {"bar": "missed, with an error in a change of 20%, against a bar of 13% and 44% for predicting no change", "least_change_taken_as_resolved": "22%"}, "refractive index": {"bar": "missed, with an error in a change of 11%, against a bar of 3.5% and 22% for predicting no change", "least_change_taken_as_resolved": "13%"}, "mean bond length": {"bar": "missed, with an error in a change of 2.7% among films, against a bar of 2% and 22% for predicting no change", "least_change_taken_as_resolved": "4%"}, "mean coordination number": {"bar": "missed, with an error in a change of 13% (15% among films), against a bar of 10% and 69% for predicting no change", "least_change_taken_as_resolved": "17%"}}, "failed": {"Tauc gap, between like materials": "an error in a change of 29%, against a bar of 9% and 24% for predicting no change"}}, "density_g_per_cm3": {"mean": 5.738, "standard_error": 0.045, "cells": 4}, "youngs_modulus_gpa": null, "refractive_index": {"mean": 4.915, "standard_error": 0.066, "cells": 4}, "tauc_gap_ev": {"mean": 0.532, "standard_error": 0.058, "cells": 4}, "mean_coordination": {"mean": 2.635, "standard_error": 0.045, "cells": 4}, "mean_bond_length_angstrom": {"mean": 2.812, "standard_error": 0.009, "cells": 4}, "formation_energy_ev_per_atom": {"mean": 0.049, "standard_error": 0.002, "cells": 4}, "reuss_lower_bound_on_youngs_modulus_gpa": null, "neighbours": {"Ge": {"Ge": {"number": 0.038, "median_distance_angstrom": 2.611}, "Te": {"number": 3.519, "median_distance_angstrom": 2.658}}, "Sb": {"Te": {"number": 3.375, "median_distance_angstrom": 2.924}}, "Te": {"Ge": {"number": 0.627, "median_distance_angstrom": 2.658}, "Sb": {"number": 0.647, "median_distance_angstrom": 2.924}, "Te": {"number": 1.048, "median_distance_angstrom": 2.859}}}, "spectrum": {"note": "Near and below the gap it includes the defect states that so fast a quench leaves. There one cell's transition can dominate, and so coarse a mesh can exaggerate it. Points that those lowest transitions dominate are left out.", "photon_energy_ev": [1.0, 1.5, 2.0, 2.5, 3.0, 3.5], "epsilon_2": [10.095, 16.863, 21.23, 21.094, 18.252, 14.737]}, "each_cells_hse06_gap_between_levels_at_gamma_ev": null, "hse06_shift_of_the_spectrum_ev": 0.259, "each_cells_refractive_index": [5.041, 4.766, 5.008, 4.878], "notes_on_the_results": {"why_null": "Values of each_cells_hse06_gap_between_levels_at_gamma_ev, youngs_modulus_gpa and reuss_lower_bound_on_youngs_modulus_gpa that aren't known to be sound are left out.", "remarks": ["1 of the 6 melts showed Bragg peaks at first, and ended amorphous only when cooled again, faster.", "2 of the 6 melts ended with crystallites or stacked layers, and are left out.", "Cell 1 gave no response to a field. As VASP had left it, its gap in r²SCAN is under 0.25 eV, which is too narrow for a finite field.", "Cell 4 gave no response to a field. As VASP had left it, its gap in r²SCAN is under 0.25 eV, which is too narrow for a finite field.", "HSE06's highest filled and lowest empty levels at Γ may be a defect's.", "HSE06's shift is how much further apart it puts the six levels on each side of the gap, on average, than r²SCAN does.", "Tauc's line is fitted to the cells' mean r²SCAN spectrum of independent electrons, raised by HSE06's shift, where α is 100,000 to 400,000 cm⁻¹.", "The cells that have a spectrum have a mean density of 5.738 g/cm³.", "These cells' mean spectrum absorbs at the index's wavelength (α is about 70,000 cm⁻¹), so that figure is the real part."]}, "run_times": ["melt and quench on a learned NEP in LAMMPS, and an anneal on PET-MAD-S 1.6, 6 runs (100 atoms): 741 to 1,297 s each on 4 vCPUs (AMD EPYC, Intel Xeon).", "r²SCAN+rVV10 relaxation in our DFT code, 4 runs (100 atoms): 74 to 293 s each on 8 vCPUs (AMD EPYC).", "r²SCAN optical spectrum and HSE06 levels in our DFT code, 4 runs (100 atoms): 137 to 270 s each on 16 vCPUs (AMD EPYC)."]}